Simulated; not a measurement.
{"formula": "AgBi2SbS5", "space_group": "Cmc2_1", "property": "relaxed structure and formation energy", "method": {"name": "r²SCAN+rVV10", "program": "dft", "known_error": "On compounds with a large volume per atom in our tests, it missed measured formation enthalpies by 0.06 eV per atom and volumes by 1.7% on average. Its competing phases and elements may have used any of our builds. Put on one zero, their energies agreed within 0.13 meV per atom in nine of ten, but about one magnetic run in fifty ended in another state."}, "notes": ["A learned potential took the relaxation's first steps, and DFT finished it. No distortion of lower symmetry was looked for, except any that an order of spins or orbitals brings, so the crystal may be unstable against one.", "The values with spin–orbit coupling rest on a further run, with no atom moved. All the others leave it out. In our tests on four compounds of Pb, formation energies lay 0.12 eV per atom below measured enthalpies on average without the coupling, and 0.03 below with it.", "The hull is built from a list of measured and predicted phases of these elements, in the same method. Most of those were relaxed by a learned potential and then loosely by DFT, which in a few left the potential's cell as it was.", "In our tests the cohesive energies of 22 transition metals missed by 0.4 eV per atom on average, and a compound carries its elements' errors in proportion.", "Without spin–orbit coupling, which lowers free atoms of Tl, Pb, Bi and Po, the cohesive energy is too high.", "A label such as Bi1 counts that element's sites, in the structure's order.", "Our list of phases has no other structure of this formula, so none was compared.", "Its two gaps alone don't show whether spin–orbit coupling has inverted the bands.", "r²SCAN+rVV10 puts Cu's and Ag's filled d levels too high, so such a compound's gap is typically 0.6 to 1.1 eV too narrow, and can close.", "With spin–orbit coupling a gap in r²SCAN+rVV10 is usually too narrow, unless the bands are inverted, so it needn't be nearer the real one than the gap without."], "structure": {"cell": {"a": 3.932, "b": 16.979, "c": 13.189}, "sites": [["Ag", "4a", 0, 0.0642, 0], ["Bi", "4a", 0, 0.3752, 0.1962], ["Bi", "4a", 0, 0.4153, 0.7916], ["Sb", "4a", 0, 0.2661, 0.4439], ["S", "4a", 0, 0.0107, 0.1734], ["S", "4a", 0, 0.1205, 0.4424], ["S", "4a", 0, 0.2171, 0.7664], ["S", "4a", 0, 0.2208, 0.0675], ["S", "4a", 0, 0.4478, 0.3785]], "relaxed_in": "r²SCAN+rVV10", "before_relaxation": {"source": "a calculated one from the Alexandria database", "space_group": "Cmc2_1", "cell": {"a": 3.975, "b": 17.007, "c": 13.749}, "sites": [["Ag", "4a", 0, 0.0443, 0], ["Bi", "4a", 0, 0.3746, 0.2078], ["Bi", "4a", 0, 0.4125, 0.7878], ["Sb", "4a", 0, 0.2694, 0.4489], ["S", "4a", 0, 0.0075, 0.1735], ["S", "4a", 0, 0.123, 0.4272], ["S", "4a", 0, 0.2191, 0.7771], ["S", "4a", 0, 0.231, 0.0696], ["S", "4a", 0, 0.4516, 0.3815]]}}, "values": {"formation_energy_eV_per_atom": -0.316, "energy_above_hull_meV_per_atom": 51, "cohesive_energy_eV_per_atom": 3.25, "band_gap_eV": 0.71, "gap_is_direct": false, "least_direct_gap_eV": 0.78, "density_g_per_cm3": 6.09, "volume_Å3_per_atom": 24.46, "magnetic_order": "none", "formation_energy_with_spin_orbit_eV_per_atom": -0.25, "band_gap_with_spin_orbit_eV": 0.46, "least_direct_gap_with_spin_orbit_eV": 0.59, "dimensions_of_bonding": 3, "is_polar": true, "nearest_neighbours_Å": {"Ag–S": 2.46, "Sb–S": 2.47, "Bi–S": 2.59}, "neighbours": {"Ag": "5 S (4 at 2.46 to 2.80 and 1 at 3.23 Å) [distorted AgS₅ trigonal bipyramid]", "Bi1": "6 S (3 at 2.68 to 2.70 and 3 at 3.04 to 3.12 Å)", "Bi2": "6 S (5 at 2.59 to 2.86 and 1 at 3.38 Å)", "Sb": "6 S (3 at 2.47 to 2.56 and 3 at 3.07 to 3.20 Å)", "S1": "1 Ag at 2.46 Å and 4 Bi (2 at 2.81 and 2 at 3.04 Å)", "S2": "1 Sb at 2.47 Å, 2 Bi at 2.86 Å and 1 Ag at 3.23 Å", "S3": "3 Bi (2 at 2.68 and 1 at 3.38 Å, the nearest two 94° apart) and 2 Sb at 3.07 Å", "S4": "2 Sb at 2.56 Å, 1 Ag at 2.80 Å and 1 Bi at 3.12 Å", "S5": "2 Ag at 2.54 Å, 2 Bi at 2.59 and 2.70 Å and 1 Sb at 3.20 Å"}, "shortest_distances_of_other_pairs_Å": {"Ag–Sb": 3.57, "Bi–Sb": 3.76, "Bi–Bi": 3.77, "Ag–Ag": 3.93, "Sb–Sb": 3.93}, "lowest_mixture_of_other_formulas": [{"formula": "Bi2S3", "space_group": "Pnma", "share_of_atoms": 0.556, "formation_energy_eV_per_atom": -0.454, "structure_is_from": "the Materials Project"}, {"formula": "AgSbS2", "space_group": "C2/c", "share_of_atoms": 0.444, "formation_energy_eV_per_atom": -0.26, "structure_is_from": "the Materials Project"}], "energy_above_that_mixture_meV_per_atom": 51}, "notes_on_the_results": {"notes": ["Through its 5 S, Ag shares edges with 2 Bi and 2 Sb, and corners with 2 Ag (Ag–S–Ag 101°), 7 Bi and 1 Sb. Through its 6 S, Bi1 shares faces with 1 Bi and 1 Sb, edges with 2 Bi, and corners with 5 Ag, 4 Bi (Bi–S–Bi 128 to 137°) and 4 Sb. Through its 6 S, Bi2 shares a face with 1 Bi, edges with 2 Ag, 2 Bi and 2 Sb, and corners with 2 Ag, 4 Bi (Bi–S–Bi 128 to 137°) and 1 Sb. Through its 6 S, Sb shares a face with 1 Bi, edges with 2 Ag, 2 Bi and 2 Sb, and corners with 1 Ag and 5 Bi.", "The formation energy is relative to fcc Ag, rhombohedral Bi, rhombohedral Sb and orthorhombic S₈.", "No moments survive from a start with parallel spins.", "The band gap is indirect, from a point near k = (0.07, 1, 0) to the zone-boundary point k = (0, 1, 0). At their nearest, the two edges' k-points lie 0.11 Å⁻¹ apart. The least direct gap lies at the zone-boundary point k = (0, 1, 0). Here k is in the reciprocal axes of the conventional cell."]}, "run_times": {"relaxation_and_ground_state": ["The learned potential PET-MAD, first guess at the structure, which DFT may not use (18 atoms): 17 s on 4 vCPUs (AMD EPYC).", "r²SCAN+rVV10 single point, 2 runs (18 atoms): 29 s (40 k-points) and 34 s (24 k-points, spin-polarised) on 4 vCPUs (AMD EPYC).", "r²SCAN+rVV10 single point, 2 runs (18 atoms): 19 s (120 k-points) and 20 s (160 k-points) on 16 vCPUs (AMD EPYC).", "r²SCAN+rVV10 relaxation (18 atoms, 81 k-points, 11 steps): 45 s on 16 vCPUs (AMD EPYC).", "r²SCAN+rVV10 single point with band energies, 3 runs (18 atoms, 81 k-points): from 15 s (bands at 7 k-points) to 30 s (bands at 85 k-points) on 16 vCPUs (AMD EPYC), summing to 62 s.", "r²SCAN+rVV10+SOC single point with band energies, 2 runs (18 atoms, 40 k-points): 40 s (with a search for the band edges over many further k-points) and 46 s (bands at 12 k-points) on 16 vCPUs (AMD EPYC).", "Together these used 67 vCPU-minutes."]}}